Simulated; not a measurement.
{"formula": "KMo2P3O14", "space_group": "P2_1", "property": "relaxed structure and formation energy", "method": {"name": "r²SCAN", "program": "dft", "known_error": "On oxides and halides in our tests, it missed measured formation enthalpies by 0.07 eV per atom and volumes by 1% on average. Its competing phases and elements may have used any of our builds. Put on one zero, their energies agreed within 0.13 meV per atom in nine of ten, but about one magnetic run in fifty ended in another state."}, "notes": ["A learned potential took the relaxation's first steps, and DFT finished it. No distortion of lower symmetry was looked for, except any that an order of spins or orbitals brings, so the crystal may be unstable against one.", "In our tests the cohesive energies of 22 transition metals missed by 0.4 eV per atom on average, and a compound carries its elements' errors in proportion.", "A label such as Mo1 counts that element's sites, in the structure's order.", "The formation energy is relative to bcc K, bcc Mo, black P (measured enthalpies usually start from red P or else from white P, which lies higher) and O₂ molecules.", "Our list of phases has no other structure of this formula, so none was compared.", "In a wide-gap oxide of Ti, V, Nb, Ta, Mo or W, the gap in r²SCAN is typically 0 to 15% below the measured edge of absorption, by our tests."], "values": {"formation_energy_eV_per_atom": -2.261, "energy_above_hull_meV_per_atom": 0, "cohesive_energy_eV_per_atom": 5.36, "band_gap_eV": 3.47, "gap_is_direct": false, "least_direct_gap_eV": 3.61, "density_g_per_cm3": 3.02, "volume_Å3_per_atom": 15.06, "magnetic_order": "none", "dimensions_of_bonding": 3, "is_polar": true, "nearest_neighbours_Å": {"P–O": 1.49, "Mo–O": 1.69, "K–O": 2.67}, "neighbours": {"K": "8 O at 2.67 to 3.29 Å", "Mo1 and Mo2": "6 O (2 at 1.69 and 4 at 1.97 to 2.22 Å, the nearest two 103 to 104° apart) [MoO₆ octahedron, uneven bonds, angles 78 to 104°]", "P1, P2 and P3": "4 O at 1.49 to 1.61 Å", "O1, O2, O3 and O4": "1 Mo at 1.69 Å and 1 K at 2.67 to 2.94 Å", "O5, O6, O7 and O11": "1 P at 1.49 to 1.53 Å, 1 Mo at 1.99 to 2.22 Å (P–O–Mo 138 to 152°) and 1 K at 2.99 to 3.29 Å", "O8, O12, O13 and O14": "1 P at 1.49 to 1.52 Å and 1 Mo at 1.97 to 2.21 Å (P–O–Mo 137 to 175°)", "O9 and O10": "2 P at 1.59 to 1.61 Å (124 to 133° apart)"}, "shortest_distances_of_other_pairs_Å": {"K–Mo": 3.76}, "lowest_mixture_of_other_formulas": [{"formula": "Mo2O3(PO4)2", "space_group": "Pnma", "share_of_atoms": 0.75, "formation_energy_eV_per_atom": -2.188, "structure_is_by_analogy": true}, {"formula": "KPO3", "space_group": "P2_1/c", "share_of_atoms": 0.25, "formation_energy_eV_per_atom": -2.45, "structure_is_from": "the Materials Project"}], "energy_above_that_mixture_meV_per_atom": -7}, "structure": {"cell": {"a": 8.177, "b": 6.308, "c": 11.752, "beta": 96.36}, "sites": [["K", "2a", 0.1408, 0.0003, 0.2563], ["Mo", "2a", 0.2235, 0.3924, 0.0284], ["Mo", "2a", 0.2239, 0.6292, 0.5211], ["P", "2a", 0.3519, 0.8826, 0.9986], ["P", "2a", 0.3635, 0.1195, 0.5691], ["P", "2a", 0.432, 0.8533, 0.7632], ["O", "2a", 0.0666, 0.3746, 0.11], ["O", "2a", 0.0622, 0.6463, 0.5989], ["O", "2a", 0.13, 0.4148, 0.8932], ["O", "2a", 0.1337, 0.6172, 0.3845], ["O", "2a", 0.2581, 0.9454, 0.5073], ["O", "2a", 0.2571, 0.0786, 0.028], ["O", "2a", 0.2688, 0.6993, 0.0549], ["O", "2a", 0.269, 0.3261, 0.5526], ["O", "2a", 0.3167, 0.8461, 0.8639], ["O", "2a", 0.3723, 0.0726, 0.7042], ["O", "2a", 0.3915, 0.3642, 0.1892], ["O", "2a", 0.3886, 0.677, 0.6812], ["O", "2a", 0.4649, 0.6258, 0.4615], ["O", "2a", 0.4667, 0.3972, 0.9664]], "relaxed_in": "r²SCAN", "before_relaxation": {"source": "a guess, made by putting other elements into another crystal's structure, and relaxing or resizing it with learned potentials", "space_group": "P2_1", "cell": {"a": 8.052, "b": 6.328, "c": 11.903, "beta": 96.05}, "sites": [["K", "2a", 0.1525, 0, 0.2554], ["Mo", "2a", 0.2187, 0.3919, 0.0266], ["Mo", "2a", 0.2212, 0.6287, 0.5253], ["P", "2a", 0.3494, 0.8834, 0.9967], ["P", "2a", 0.3621, 0.1191, 0.5703], ["P", "2a", 0.4347, 0.8576, 0.7637], ["O", "2a", 0.0583, 0.376, 0.107], ["O", "2a", 0.0585, 0.6427, 0.6039], ["O", "2a", 0.1236, 0.4095, 0.8933], ["O", "2a", 0.1263, 0.6177, 0.3918], ["O", "2a", 0.2535, 0.9442, 0.5122], ["O", "2a", 0.2546, 0.0789, 0.0282], ["O", "2a", 0.2631, 0.6993, 0.0496], ["O", "2a", 0.2664, 0.3256, 0.5546], ["O", "2a", 0.3163, 0.8529, 0.8631], ["O", "2a", 0.375, 0.0757, 0.7042], ["O", "2a", 0.3866, 0.3692, 0.1883], ["O", "2a", 0.3919, 0.6805, 0.6834], ["O", "2a", 0.4653, 0.6251, 0.4637], ["O", "2a", 0.4669, 0.3952, 0.9672]]}}, "notes_on_the_results": {"notes": ["The hull is built from a list of measured and predicted phases of these elements, in the same method. Most of those were relaxed by a learned potential and then loosely by DFT, which in a few left the potential's cell as it was. Where a further search of such a phase's structure and magnetic order ended lower and lowers the hull, that result counts.", "Through its 6 O, each Mo shares corners with 4 P. Through their 4 O, P1 and P2 each share corners with 3 Mo and 1 P (P–O–P 124 to 133°). Through its 4 O, P3 shares corners with 2 Mo and 2 P (P–O–P 124 to 133°). That count leaves out K.", "The relaxed crystal is itself among the listed phases, one built by analogy with a form of RbMo₂P₃O₁₄.", "No moments survive from a start with parallel spins.", "The band gap is indirect, from Γ to a point near k = (0, 0.43, 0). The least direct gap lies at a point near k = (0.27, 0.43, 0.07). Here k is in the reciprocal axes of the conventional cell."]}, "run_times": {"relaxation_and_ground_state": ["The learned potential PET-MAD, first guess at the structure, which DFT may not use (40 atoms): 27 s on 4 vCPUs (AMD EPYC).", "r²SCAN single point, 2 runs (40 atoms): 25 s (18 k-points, spin-polarised) and 32 s (72 k-points) on 16 vCPUs (Intel Xeon).", "r²SCAN relaxation (40 atoms, 18 k-points, 8 steps): 19 s on 16 vCPUs (Intel Xeon).", "r²SCAN single point with band energies, 4 runs (40 atoms, 18 k-points): from 15 s (bands at 12 k-points) to 64 s (bands at 89 k-points) on 16 vCPUs (Intel Xeon), summing to 2.6 min.", "Together these used 63 vCPU-minutes."]}}